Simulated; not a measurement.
{"formula": "AsHSe2", "space_group": "P-1", "property": "effective masses", "method": {"name": "r²SCAN+rVV10 without spin–orbit coupling or phonons, as the bare bands' conductivity masses, averaged over each edge's carriers at 300 K", "program": "The DFT code and BoltzTraP2 26.3.1", "known_error": "In our tests against HSE06 with spin–orbit coupling, r²SCAN's mean masses were 8% off for the electrons of 12 semiconductors and 13% off for the holes of nine, which were mostly too light."}, "notes": ["A carrier's mass is the harmonic mean over directions.", "The distance to the next band is the least at one k-point, among the states within 0.1 eV of the edge.", "Coordinates of k are in the reciprocal axes of the conventional cell."], "caution": "The crystal's structure or ground state is in some doubt; see the notes after the results.", "structure": {"cell": {"a": 3.721, "b": 4.066, "c": 11.758, "alpha": 93.45, "beta": 93.8, "gamma": 90.35}, "sites": [["As", "2i", 0.2306, 0.3542, 0.3273], ["H", "2i", 0.0722, 0.8775, 0.8885], ["Se", "2i", 0.2291, 0.3618, 0.1237], ["Se", "2i", 0.2748, 0.2566, 0.6276]], "relaxed_in": "r²SCAN+rVV10", "starting_structure": "a calculated one from the Alexandria database"}, "values": {"electron_mass_mₑ": 0.26, "electron_masses_by_direction_mₑ": {"at 4° from [1−10]": 0.13, "at 6° from [110]": 0.32, "at 4° from c": 0.88}, "electron_density_of_states_mass_mₑ": 0.54, "effective_density_of_conduction_states_at_300_K_per_cm3": 9.9e+18, "conduction_bottom_at": "near k = (0, −0.46, 0.02)", "distance_to_the_next_conduction_band_eV": 0.23, "hole_mass_mₑ": 0.25, "hole_masses_by_direction_mₑ": {"at 24° from [1−10]": 0.12, "at 24° from a": 0.36, "at 14° from c": 1.4}, "hole_density_of_states_mass_mₑ": 0.52, "effective_density_of_valence_states_at_300_K_per_cm3": 9.3e+18, "valence_top_at": "near k = (0.02, 0.5, −0.41)", "distance_to_the_next_valence_band_eV": 0.18}, "ground_state": {"method": "r²SCAN+rVV10", "program": "dft", "energy_above_hull_meV_per_atom": 41, "magnetic_order": "none"}, "notes_on_the_results": {"notes": ["The remaining notes are on the crystal's structure and ground state.", "In r²SCAN+rVV10, a gap as narrow as this crystal's is often half the real one, or less."]}, "run_times": {"this_property": ["r²SCAN+rVV10 single point with band energies, 5 runs (8 atoms, 120 k-points): from 11 s (bands at 151 k-points) to 24 s (bands at 320 k-points) on 16 vCPUs (Intel Xeon), summing to 83 s.", "r²SCAN+rVV10 single point with band energies (8 atoms, 120 k-points, bands at 2 k-points): 15 s on 4 vCPUs (Intel Xeon).", "BoltzTraP2, band interpolation and Boltzmann transport (8 atoms, 4 bands, 617 irreducible k-points): 9 s on 4 vCPUs (Intel Xeon).", "Together these used 24 vCPU-minutes."]}}